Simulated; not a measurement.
{"formula": "CaSb2O6", "space_group": "P-31m", "property": "point defect", "of": {"defect": "interstitial Sb"}, "method": {"name": "r²SCAN supercell at one k-point, searched from several starting structures in PBEsol, corrected for its size, and set against HSE06's band edges", "program": "VASP 6.6.1, with our DFT code for the band edges and the permittivity, and pydefect 0.10.1 for the correction"}, "notes": ["Charges from +5 to +1 were calculated, in a supercell of 72 atoms whose images lie 10.1 Å apart. There, at one mean-value k-point, away from Γ, VASP relaxed 19 defect structures with PBEsol, and then, with r²SCAN, the best at each charge that the defect held. A relaxation stops, often at its first step in the second functional, once it is predicted to gain under 4 meV more in the first or 8 meV in the second, and that gain is counted. One that runs out of steps may have up to 50 meV left. The size correction (after Kumagai and Oba) uses a static permittivity of 7.1 to 9.8 by axis.", "The remaining notes are on the crystal's structure and ground state.", "The gap in r²SCAN is typically 20 to 30% too narrow, by our tests."], "caution": "Some of these results are doubtful; see the notes after them.", "values": {"host_band_gap_eV": 4.78, "stable_charges": [3, 1], "further_charges_may_be_stable": true, "transition_levels": [{"charges": "+3/+1", "above_valence_band_eV": 2.42, "below_conduction_band_eV": 2.36}], "formation_energy_with_fermi_level_at_valence_band_top_eV": {"+3": -4.48, "+2": -1.92, "+1": 0.37}, "formation_energy_with_fermi_level_in_mid_gap_eV": 2.7, "growth_for_these_energies": {"favours_the_defect": "most", "chemical_potentials_from_elements_at_0_K_eV": {"Sb": -0.31}, "in_equilibrium_with": ["solid Ca₂Sb₂O₇ from the Materials Project", "solid Sb₂O₃ from the Materials Project"]}, "opposite_growth": {"chemical_potentials_from_elements_at_0_K_eV": {"Sb": -2.9}, "in_equilibrium_with": ["O₂ gas at 1000 K and 1 bar", "solid Ca₂Sb₂O₇ from the Materials Project"], "adds_to_formation_energy_eV": 2.59}, "capture_of_a_carrier": {"charge_before": 2, "captures": "electron", "zero_phonon_line_eV": 2.49, "relaxation_energy_eV": 0.67, "mean_phonon_energy_meV": 74, "huang_rhys_factor": 9.0, "classical_barrier_to_nonradiative_capture_eV": 1.26, "emission_peak_if_radiative_eV": 1.83, "emission_width_at_300_K_eV": 0.55}}, "structure": {"cell": {"a": 5.257, "c": 5.032}, "sites": [["Ca", "1a", 0, 0, 0], ["Sb", "2d", "1/3", "2/3", 0.5], ["O", "6k", 0.3682, 0, 0.2832]], "relaxed_in": "r²SCAN", "starting_structure": "a measured one from the Crystallography Open Database"}, "ground_state": {"method": "r²SCAN", "program": "our DFT code", "energy_above_hull_meV_per_atom": 0, "magnetic_order": "none"}, "notes_on_the_results": {"notes": ["Aligned by the mean electrostatic potential, HSE06's valence-band top lies 0.86 eV below r²SCAN's, and its conduction-band bottom 0.32 eV above r²SCAN's, whose gap is 3.59 eV with the supercell's settings. These values leave out spin–orbit coupling, which hardly changes the ground state's gap. Unless it is said below, a deep level stays put while those edges move, so its depth changes by that edge's shift.", "The level (+3/+1) takes more than one electron at once (negative U), and there the charge +2 lies 0.14 eV higher.", "At a charge of +3, it has 6 O at 2.24 Å. At a charge of +1, it has 3 O at 1.99 Å, and one Sb atom has moved 1.9 Å away from it. At a charge of +5, it has 6 O at 2.02 Å.", "From its element at 0 K, whatever else that would form, it costs 0.31 eV less.", "At a charge of +2 the defect can capture an electron from the conduction-band bottom, which frees 2.49 eV. The atoms then move, by 1.1 amu^½ Å in mass-weighted distance, and give 0.67 eV to phonons, so the emission peaks at 1.83 eV. Of that relaxation, 0.32 eV is the correction for the cell's size, mostly for the ions' polarisation beyond it. The motion and its forces are only those within the cell. By the forces that set off that motion, the phonons' mean energy is 74 meV, and so the Huang–Rhys factor is 9.0. That makes the band 0.52 eV wide at half its height in the cold, and 0.55 eV at 300 K. The two states' parabolas cross 1.3 eV up, which is the classical barrier to capture without light. Any error in HSE06's gap passes into these energies. This capture is at the level (+2/+1), 2.29 eV above the valence-band top and 2.49 eV below the conduction-band bottom. That isn't among the levels above, since the state at a charge of +2 misses being stable by 0.14 eV where it comes nearest. In that state, with one unpaired electron and 31% of the atoms' spin on two Sb, it has 3 O at 1.96 Å, and one Sb atom has moved 1.9 Å away from it. Stiff modes rule the phonons' mean energy, so the Huang–Rhys factor is a lower bound. In our tests in GaN, this method's emission peaks were 0.15 to 0.9 eV too low.", "No run was made at a negative charge, since the search stops where PBEsol shows no level of the defect's own for more electrons, so such a state isn't ruled out. At a charge of +5 the correction for the cell's size is 6.7 eV. It takes the charge as a point, and hasn't been tested here at so high a charge, so what rests on that state is less sure than usual. No search was made for a distortion that traps its electron on the host's atoms, and one so light is taken to stay free.", "At a charge of +5, but for the move of the valence-band top to HSE06's, holes are bound hardly more deeply than in the perfect crystal, if at all, and may lie on the host. So that charge isn't counted. Whether a charge more positive than +3 is stable isn't known, since that turns on an energy that this method can't give. No charge more negative than +1 was calculated. The defect may rearrange again to take more carriers, so which of those are stable isn't known.", "These numbers aren't settled, and are only for information. With the Fermi level at the valence-band top, the formation energy came out at −7.19 eV at a charge of +5, −5.74 eV at +4 and 5.08 eV at 0. Counted from the valence-band top, the runs put the level (+5/+3) at 1.36 eV and the level (+1/0) at 4.71 eV.", "O₂ is taken as no richer than at 1000 K and 1 bar, and all else is at 0 K. With the Fermi level less than 1.49 eV above the valence-band top its energy is below zero, so it would form until it had pushed the Fermi level back.", "The size correction reaches 2.9 eV, so the energy at a charge of +3 is less sure. Each charge's spin was chosen at a k-point that splits degenerate levels, and in PBEsol unless another came close there, so a higher one may be the true one. Only its likeliest places were calculated, so a lower one may have been missed. Only the nearest neighbours are listed, so longer bonds may be left out. HSE06 often makes so wide a gap too narrow, by a few tenths of an eV or, in the widest, by over 2 eV, so levels may lie further from one edge or both than is given, and one just inside the true gap may be missed. The edges' error also passes into the formation energies of charged states, and of those with a shallow or localised carrier."], "on_the_method": {"known_error": "This sort of defect wasn't checked systematically, but donors' levels deeper than 0.1 eV were 0.4 eV from measured ones on average, and anion vacancies' 0.6 eV; formation energies were 0.5 eV off for Schottky and Frenkel pairs, nearly all in halides, and a like calculation of neutral oxygen vacancies was 0.8 eV off."}}, "run_times": {"this_property": ["Our DFT code, r²SCAN single point (9 atoms, 96 k-points): 4 s on 4 vCPUs (AMD EPYC).", "Our DFT code, HSE06 single point with band energies (9 atoms, 4×4×4 k-mesh, bands at 2 k-points): 21 s on 16 vCPUs (AMD EPYC).", "Our DFT code, r²SCAN single point with band energies (9 atoms, 150 k-points, bands at 4 k-points): 7 s on 4 vCPUs (AMD EPYC).", "Our DFT code, r²SCAN DFPT Γ-point phonons, permittivity and Born charges with their ground state (9 atoms, 96 k-points, further k-points of its own for the field's response): 13 s on 16 vCPUs (AMD EPYC).", "pydefect, finite-size charge corrections, 27 runs: 2 to 3 s each on 4 vCPUs (AMD EPYC), summing to 65 s.", "Its runs, timed or not, include those on the perfect crystal, and any on an element, but not those behind its hull of competing phases."]}}